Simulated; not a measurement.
{"formula": "Sc4NiAl12", "space_group": "Im-3m", "property": "relaxed structure and formation energy", "method": {"name": "r²SCAN", "program": "dft", "known_error": "On alloys and other crystals with few anions or none in our tests, it missed measured formation enthalpies by 0.05 eV per atom and volumes by 1.5% on average. Its competing phases and elements may have used any of our builds. Put on one zero, their energies agreed within 0.13 meV per atom in nine of ten, but about one magnetic run in fifty ended in another state."}, "notes": ["A learned potential took the relaxation's first steps, and DFT finished it. No distortion of lower symmetry was looked for, except any that an order of spins or orbitals brings, so the crystal may be unstable against one.", "The hull is built from a list of measured and predicted phases of these elements, in the same method. Most of those were relaxed by a learned potential and then loosely by DFT, which in a few left the potential's cell as it was.", "In our tests the cohesive energies of 22 transition metals missed by 0.4 eV per atom on average, and a compound carries its elements' errors in proportion.", "The states at the Fermi level are averaged over about 0.1 eV.", "A label such as Al1 counts that element's sites, in the structure's order.", "The formation energy is relative to hcp Sc (ferromagnetic in r²SCAN, unlike the real metal; the moments lower that metal by about 40 meV per Sc atom), ferromagnetic fcc Ni and fcc Al.", "Our list of phases has no other structure of this formula, so none was compared."], "values": {"formation_energy_eV_per_atom": -0.492, "energy_above_hull_meV_per_atom": 27, "cohesive_energy_eV_per_atom": 4.25, "band_gap_eV": 0.0, "states_at_fermi_level_per_eV_per_atom": 0.29, "unenhanced_sommerfeld_coefficient_mJ_per_K2_per_mol_of_atoms": 0.69, "density_g_per_cm3": 3.27, "volume_Å3_per_atom": 16.79, "magnetic_order": "none", "dimensions_of_bonding": 3, "is_polar": false, "nearest_neighbours_Å": {"Ni–Al": 2.33, "Al–Al": 2.76, "Sc–Al": 2.93}, "neighbours": {"Sc": "12 Al (6 at 2.93 and 6 at 2.94 Å) [cuboctahedron]", "Ni": "6 Al at 2.33 Å [octahedron]", "Al1": "8 Al (4 at 2.76 and 4 at 2.93 Å) and 4 Sc at 2.93 Å [cuboctahedron]", "Al2": "1 Ni at 2.33 Å, 4 Al at 2.76 Å and 4 Sc at 2.94 Å"}, "shortest_distances_of_other_pairs_Å": {"Sc–Ni": 3.59}, "lowest_mixture_of_other_formulas": [{"formula": "ScAl3", "space_group": "Pm-3m", "share_of_atoms": 0.8, "formation_energy_eV_per_atom": -0.481, "structure_is_from": "the Materials Project"}, {"formula": "ScNiAl2", "space_group": "Cmcm", "share_of_atoms": 0.141, "formation_energy_eV_per_atom": -0.686, "structure_is_from": "the Materials Project"}, {"formula": "Ni2Al3", "space_group": "P-3m1", "share_of_atoms": 0.059, "formation_energy_eV_per_atom": -0.64, "structure_is_from": "the Materials Project"}], "energy_above_that_mixture_meV_per_atom": 27}, "structure": {"cell": {"a": 8.296}, "sites": [["Sc", "8c", 0.25, 0.25, 0.25], ["Ni", "2a", 0, 0, 0], ["Al", "12d", 0.25, 0, 0.5], ["Al", "12e", 0.2806, 0, 0]], "relaxed_in": "r²SCAN", "before_relaxation": {"source": "a guess, made by putting other elements into a known structure and scaling its cell", "space_group": "Im-3m", "cell": {"a": 8.398}, "sites": [["Sc", "8c", 0.25, 0.25, 0.25], ["Ni", "2a", 0, 0, 0], ["Al", "12d", 0.25, 0, 0.5], ["Al", "12e", 0.2916, 0, 0]]}}, "notes_on_the_results": {"notes": ["No moments survive from a start with parallel spins."]}, "run_times": {"relaxation_and_ground_state": ["The learned potential PET-OMat, first guess at the structure, which DFT may not use (17 atoms): 8 s on 4 vCPUs (AMD EPYC).", "r²SCAN single point, 3 runs (17 atoms): from 7 s (5×5×5 k-mesh, light settings) to 12 s (32 k-points, spin-polarised) on 4 vCPUs (AMD EPYC), summing to 30 s.", "r²SCAN single point (17 atoms, 10×10×10 k-mesh): 8 s on 16 vCPUs (AMD EPYC).", "r²SCAN relaxation (17 atoms, 6×6×6 k-mesh, 4 steps): 9 s on 16 vCPUs (AMD EPYC).", "r²SCAN single point with band energies (17 atoms, 6×6×6 k-mesh, bands at 47 k-points): 8 s on 16 vCPUs (AMD EPYC).", "Together these used 9.2 vCPU-minutes."]}}